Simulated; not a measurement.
{"formula": "Gd(SO4)F", "space_group": "Pnma", "property": "relaxed structure and formation energy", "method": {"name": "r²SCAN", "program": "dft", "known_error": "On oxides and halides in our tests, it missed measured formation enthalpies by 0.07 eV per atom and volumes by 1% on average. Its competing phases and elements may have used any of our builds. Put on one zero, their energies agreed within 0.13 meV per atom in nine of ten, but about one magnetic run in fifty ended in another state."}, "notes": ["A learned potential took the relaxation's first steps, and DFT finished it. No distortion of lower symmetry was looked for, except any that an order of spins or orbitals brings, so the crystal may be unstable against one.", "The hull is built from a list of measured and predicted phases of these elements, in the same method. Most of those were relaxed by a learned potential and then loosely by DFT, which in a few left the potential's cell as it was.", "A label such as O1 counts that element's sites, in the structure's order.", "Our list of phases has no other structure of this formula, so none was compared.", "The gap in r²SCAN is typically 20 to 30% too narrow, by our tests.", "r²SCAN can choose the wrong magnetic order, or give one to a crystal that really has none."], "caution": "Some of these results are doubtful; see the notes after them.", "values": {"formation_energy_eV_per_atom": -2.703, "energy_above_hull_meV_per_atom": 0, "cohesive_energy_eV_per_atom": 5.45, "band_gap_eV": 5.05, "gap_is_direct": true, "least_direct_gap_eV": 5.05, "density_g_per_cm3": 4.72, "volume_Å3_per_atom": 13.69, "magnetic_order": "antiferromagnetic", "kind_of_order_is_decided_in_this_method": false, "net_moment_μB_per_formula_unit": 0.0, "dimensions_of_bonding": 3, "is_polar": false, "nearest_neighbours_Å": {"S–O": 1.45, "Gd–F": 2.23}, "neighbours": {"Gd": "2 F at 2.23 and 2.24 Å and 6 O at 2.35 to 2.58 Å", "S": "4 O (1 at 1.45, 1 at 1.46 and 2 at 1.50 Å)", "O1": "1 S at 1.46 Å and 1 Gd at 2.36 Å", "O2": "1 S at 1.45 Å and 1 Gd at 2.37 Å", "O3": "1 S at 1.50 Å and 2 Gd at 2.35 and 2.58 Å", "F": "2 Gd at 2.23 and 2.24 Å (163° apart)"}, "lowest_mixture_of_other_formulas": [{"formula": "Gd2(SO4)3", "space_group": "C2/c", "share_of_atoms": 0.809, "formation_energy_eV_per_atom": -2.289, "structure_is_by_analogy": true}, {"formula": "GdF3", "space_group": "Pnma", "share_of_atoms": 0.191, "formation_energy_eV_per_atom": -4.412, "structure_is_by_analogy": true}], "energy_above_that_mixture_meV_per_atom": -10}, "structure": {"cell": {"a": 8.449, "b": 7.039, "c": 6.443}, "sites": [["Gd", "4c", 0.0532, 0.25, 0.1496], ["S", "4c", 0.4076, 0.25, 0.8127], ["O", "4c", 0.0177, 0.25, 0.5133], ["O", "4c", 0.243, 0.25, 0.8786], ["O", "8d", 0.0606, 0.5835, 0.1739], ["F", "4c", 0.2927, 0.25, 0.2986]], "relaxed_in": "r²SCAN", "before_relaxation": {"source": "a calculated one from the Materials Project", "space_group": "Pnma", "cell": {"a": 8.53, "b": 7.091, "c": 6.504}, "sites": [["Gd", "4c", 0.0547, 0.25, 0.1509], ["S", "4c", 0.4083, 0.25, 0.8136], ["O", "4c", 0.0184, 0.25, 0.5132], ["O", "4c", 0.2445, 0.25, 0.8796], ["O", "8d", 0.0598, 0.5836, 0.1748], ["F", "4c", 0.2941, 0.25, 0.2987]]}}, "notes_on_the_results": {"notes": ["The lowest orders that were compared lie within 1 meV per magnetic atom of each other, so in this method the crystal would order only below about 10 K, if at all, unless other pairs of spins couple more strongly.", "Through its 6 O and 2 F, Gd shares edges with 2 Gd and 1 S, and corners with 2 Gd and 4 S. Through its 4 O, S shares an edge with 1 Gd, and corners with 4 Gd.", "The formation energy is relative to ferromagnetic hcp Gd, orthorhombic S₈, O₂ molecules and F₂ molecules.", "The relaxed crystal is itself among the listed phases, one from the Materials Project, and the Materials Project or the COD lists a sample in its space group.", "The magnetic order is undecided, since the lowest states are too close to rank with confidence.", "The gap depends on the order: in r²SCAN and on the same k-points, another state, with a net moment of 3.5 μB per formula unit, has a gap that is 0.07 eV narrower.", "The band gap is direct, at Γ."]}, "run_times": {"relaxation_and_ground_state": ["The learned potential PET-OMat, first guess at the structure, which DFT may not use (28 atoms): 11 s on 4 vCPUs (AMD EPYC).", "r²SCAN single point, 5 runs (28 atoms, spin-polarised): from 24 s to 44 s (both of those: 36 k-points, light settings) on 4 vCPUs (AMD EPYC), summing to 2.9 min.", "r²SCAN single point, 13 runs (spin-polarised): from 9 s (28 atoms, 36 k-points, light settings) to 39 s (28 atoms, 96 k-points) on 16 vCPUs (AMD EPYC), summing to 4.5 min.", "r²SCAN relaxation (28 atoms, 36 k-points, spin-polarised, 5 steps): 18 s on 16 vCPUs (AMD EPYC).", "r²SCAN single point with band energies, 2 runs (28 atoms, 96 k-points, spin-polarised): 46 s (bands at 15 k-points) and 77 s (bands at 66 k-points) on 16 vCPUs (AMD EPYC).", "Together these used 2.0 vCPU-hours."]}}